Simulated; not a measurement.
{"material": "ScPt₃ on AlGaN₂(0001)", "family": "contacts to nitride semiconductors", "design": {"semiconductor": "AlGaN2", "face": "(0001)", "contact": "ScPt3"}, "name": "ScPt₃ on AlGaN₂(0001)", "semiconductor": "AlGaN2", "semiconductor_face": "(0001)", "contact": "ScPt3", "contact_structure": "relaxed from COD 1523300", "contact_space_group": "Pm-3m", "spin": "none, so any magnetic order is left out", "terminating_element": null, "segregated_element": null, "method": "Periodic cells of alternating semiconductor and contact, each with two interfaces and its own orientation of the contact, which takes the strain. The learned potential PET-MAD chose each cell's endings and arrangement. Our DFT code then relaxed all but the semiconductor's middle in r²SCAN (PAW, 480 eV). A barrier joins r²SCAN's Fermi level to the bulk's HSE06 band edges through the electrostatic potential in that middle, with spin–orbit coupling in the valence edge. It is the named face's, and the interface energy is the mean of that face's and the opposite one's. The interface energy is against the bulk semiconductor and the strained contact, whose strain energy is the learned potential's, at the chemical potentials given, which are in the middle of any range that is left free, and against the pure element for any added atoms. That with no reservoir has each cell at the potentials that favour it least, of those that the two crystals allow with the difference between the two mixed elements held as given. A relaxation has settled once its forces are under 0.12 eV/Å and the next step promises under 0.03 eV, or once they are under 0.35 eV/Å and two steps have gained under 0.03 eV.", "check_against_measurements": {"summary": "This method failed its comparison with measurements on such contacts. Against published electron barriers of 13 contacts on GaN and AlN, it was 1.16 eV off (root mean square), though studies of n-type and p-type layers differ by more than that among themselves. Within one study, the difference between two contacts was 1.00 eV off, which is worse than the 0.42 eV of predicting none. AlGaN₂, BN, most compounds and interface energies are unchecked. That comparison came before the search was made to favour stoichiometric faces, and a rerun of most of its cases was still worse than predicting none. The calculated gaps of GaN and AlN are 3.15 and 5.61 eV, against a measured 3.43 (Liu et al., MRS Proceedings) and 6.02 (Physical Review B 82, 075208, 2010). So these values are this method's, and aren't known to be a real contact's.", "properties": {}}, "notes": ["with one cell, the barrier is that of the arrangement found, and another search could give a different one", "across this face the ordered alloy is a stack of pure planes, and each face is tried with only three of its four endings, so which parent compound's layer the contact meets, and a surplus of up to a plane, needn't be a preference", "on this polar face the barrier is rough, as the potential's slope in the semiconductor's middle is followed in a straight line to the face", "every interface is clean and at 0 K; the search lets the outer 3 to 4 Å of each crystal mix, which for a reactive metal can take up most or all of the contact, as that may be only 11 Å thick", "the search is short and can miss the lowest arrangement, and the barriers have no image lowering or band bending", "the k-mesh is shifted to leave out the zone's centre, so states at a band's very edge aren't sampled; a negative barrier means that the Fermi level lies in the band, and its size is rough", "VASP supplied the band edges' small steps from the k-mesh to the true extrema, and the spin–orbit shift", "the two mixed elements' chemical potentials differ as the energies of formation of AlN and GaN do, or as nearly as the contact allows", "in choosing the cells, any more or less N than a stoichiometric face has was priced at whichever end of the semiconductor's range of chemical potentials favours it least", "AlGaN₂ is an ordered crystal, which stands for the alloy with equal parts", "the search could add or remove outer atoms, so the element that meets the contact needn't be the one that usually ends this face"], "electron_barrier_eV": 2.64, "hole_barrier_eV": 1.55, "hse06_band_gap_eV": 4.18, "interface_energy_J_per_m2": 0.84, "interface_energy_with_no_reservoir_J_per_m2": 2.25, "values_are": "means over the cells", "cells_without_a_result": 0, "barrier_standard_error_eV": 0.27, "barrier_standard_error_is": "from the 0.27 eV by which such a contact's cells usually scatter", "chemical_potentials_against_the_elements_eV": {"Al": -2.6, "Ga": -0.65, "N": -0.65, "Sc": -2.26, "Pt": -0.75}, "cells": [{"contact_face": "(111)", "contact_strains_percent": [-3.1, -3.1], "area_angstrom2": 25.7, "formula": "Al12Ga15N27Pt15Sc7", "electron_barrier_eV": 2.64, "hole_barrier_eV": 1.55, "interface_energy_J_per_m2": 0.84, "rough_electron_barrier_at_the_opposite_face_eV": 0.23, "k_mesh": [6, 6, 1], "largest_force_eV_per_angstrom": 0.017, "relaxation_settled": true, "thickest_mixed_layer_angstrom": 0.0, "contact_atoms": 22, "contact_atoms_over_3.6_angstrom_from_the_semiconductors": 16, "structure_from_the_learned_potential": {"lattice_angstrom": [[0.0, 5.448, 0.0], [-4.718, -2.724, 0.0], [1.562, -0.912, 36.82]], "species": ["Sc", "Pt", "Pt", "Pt", "Sc", "Sc", "N", "N", "N", "Ga", "Ga", "Ga", "N", "N", "N", "Al", "Al", "Al", "N", "N", "N", "Ga", "Ga", "Ga", "N", "N", "N", "Al", "Al", "Al", "N", "N", "N", "Ga", "Ga", "Ga", "N", "N", "N", "Al", "Al", "Al", "N", "N", "N", "Ga", "Ga", "Ga", "N", "N", "N", "Al", "Al", "Al", "N", "N", "N", "Ga", "Ga", "Ga", "Sc", "Pt", "Pt", "Pt", "Pt", "Pt", "Pt", "Sc", "Pt", "Pt", "Sc", "Pt", "Pt", "Pt", "Sc", "Pt"], "cartesian_positions_angstrom": [[-1.568, 0.905, -14.371], [-3.907, 2.277, -14.29], [-3.93, -0.48, -14.29], [-1.588, 3.642, -14.289], [0.002, 3.632, -12.129], [-3.143, -1.816, -12.119], [-4.659, 2.692, -10.629], [-3.202, -0.036, -10.628], [-1.574, 2.79, -10.628], [-3.089, 1.782, -9.836], [-0.056, 1.784, -9.836], [-1.569, -0.843, -9.836], [-1.572, -0.897, -7.919], [-0.009, 1.81, -7.919], [-3.135, 1.81, -7.919], [-3.149, -0.002, -7.298], [-1.572, 2.728, -7.298], [-4.714, 2.722, -7.298], [-3.149, -0.001, -5.443], [0.002, -0.0, -5.442], [-1.574, 2.728, -5.443], [-4.72, -0.908, -4.741], [-1.573, 4.543, -4.741], [-3.145, 1.816, -4.741], [-4.718, -0.908, -2.798], [-1.573, 4.54, -2.798], [-3.145, 1.816, -2.798], [-3.145, 0.0, -2.226], [0.0, 0.0, -2.226], [-1.573, 2.724, -2.226], [-3.145, 0.0, -0.334], [0.0, 0.0, -0.334], [-1.573, 2.724, -0.334], [-4.718, -0.908, 0.334], [-1.573, 4.54, 0.334], [-3.145, 1.816, 0.334], [-4.718, -0.908, 2.3], [-1.573, 4.54, 2.3], [-3.145, 1.816, 2.3], [-3.145, 0.0, 2.872], [0.0, 0.0, 2.872], [-1.573, 2.724, 2.872], [-3.146, 0.001, 4.758], [-0.001, 0.001, 4.775], [-1.574, 2.725, 4.771], [-4.712, -0.901, 5.429], [-1.582, 4.544, 5.429], [-3.144, 1.808, 5.429], [-3.142, 1.798, 7.396], [-1.589, -0.902, 7.396], [-4.706, -0.895, 7.396], [0.0, 0.001, 7.92], [-1.573, 2.725, 7.945], [-3.146, 0.0, 8.022], [-4.72, -2.723, 9.78], [-1.574, 2.725, 9.827], [-3.147, 0.001, 10.014], [-3.166, 1.895, 10.551], [-0.059, 1.761, 10.551], [-1.496, 4.519, 10.551], [-3.148, -0.003, 13.019], [-0.815, 4.075, 12.948], [-0.783, 1.385, 12.949], [-3.129, 2.703, 12.951], [-2.352, 1.351, 15.366], [-2.374, -1.371, 15.366], [-4.719, 0.01, 15.366], [-0.003, 5.443, 15.303], [-3.938, 1.358, 17.728], [-1.575, -0.003, 17.729], [-1.577, 2.719, 17.733], [-3.937, -1.369, 17.728], [-0.784, 1.354, 20.112], [-3.156, 2.714, 20.112], [-3.15, -0.006, 20.066], [-0.792, 4.089, 20.112]]}, "structure_relaxed_in_r2scan": {"lattice_angstrom": [[0.0, 5.448, 0.0], [-4.718, -2.724, 0.0], [1.578, -0.902, 36.878]], "species": ["Sc", "Pt", "Pt", "Pt", "Sc", "Sc", "N", "N", "N", "Ga", "Ga", "Ga", "N", "N", "N", "Al", "Al", "Al", "N", "N", "N", "Ga", "Ga", "Ga", "N", "N", "N", "Al", "Al", "Al", "N", "N", "N", "Ga", "Ga", "Ga", "N", "N", "N", "Al", "Al", "Al", "N", "N", "N", "Ga", "Ga", "Ga", "N", "N", "N", "Al", "Al", "Al", "N", "N", "N", "Ga", "Ga", "Ga", "Sc", "Pt", "Pt", "Pt", "Pt", "Pt", "Pt", "Sc", "Pt", "Pt", "Sc", "Pt", "Pt", "Pt", "Sc", "Pt"], "cartesian_positions_angstrom": [[-1.571, 0.911, -14.451], [-3.91, 2.282, -14.314], [-3.931, -0.475, -14.316], [-1.592, 3.647, -14.315], [0.001, 3.634, -12.211], [-3.147, -1.817, -12.161], [-4.658, 2.693, -10.586], [-3.202, -0.036, -10.587], [-1.575, 2.791, -10.587], [-3.096, 1.783, -9.849], [-0.052, 1.791, -9.85], [-1.569, -0.85, -9.85], [-1.572, -0.897, -7.899], [-0.009, 1.811, -7.899], [-3.136, 1.81, -7.899], [-3.149, -0.002, -7.313], [-1.573, 2.728, -7.312], [-4.714, 2.722, -7.313], [-3.147, -0.001, -5.429], [0.002, -0.001, -5.429], [-1.573, 2.726, -5.429], [-4.719, -0.908, -4.751], [-1.572, 4.541, -4.751], [-3.144, 1.815, -4.751], [-4.718, -0.908, -2.798], [-1.573, 4.54, -2.798], [-3.145, 1.816, -2.798], [-3.145, 0.0, -2.226], [0.0, 0.0, -2.226], [-1.573, 2.724, -2.226], [-3.145, 0.0, -0.334], [0.0, 0.0, -0.334], [-1.573, 2.724, -0.334], [-4.718, -0.908, 0.334], [-1.573, 4.54, 0.334], [-3.145, 1.816, 0.334], [-4.718, -0.908, 2.3], [-1.573, 4.54, 2.3], [-3.145, 1.816, 2.3], [-3.145, 0.0, 2.872], [0.0, 0.0, 2.872], [-1.573, 2.724, 2.872], [-3.146, -0.001, 4.747], [-0.001, -0.001, 4.762], [-1.574, 2.723, 4.759], [-4.712, -0.903, 5.433], [-1.582, 4.542, 5.433], [-3.145, 1.806, 5.433], [-3.145, 1.798, 7.384], [-1.59, -0.904, 7.384], [-4.706, -0.9, 7.384], [-0.002, -0.002, 7.937], [-1.574, 2.722, 7.949], [-3.147, -0.002, 8.033], [-4.721, -2.726, 9.787], [-1.575, 2.721, 9.812], [-3.147, -0.003, 9.988], [-3.16, 1.886, 10.566], [-0.06, 1.768, 10.567], [-1.505, 4.511, 10.572], [-3.147, -0.0, 13.072], [-0.814, 4.088, 12.96], [-0.774, 1.387, 12.963], [-3.128, 2.701, 12.958], [-2.339, 1.357, 15.386], [-2.366, -1.367, 15.389], [-4.715, 0.024, 15.385], [0.008, 5.455, 15.3], [-3.928, 1.371, 17.741], [-1.566, 0.011, 17.739], [-1.567, 2.732, 17.75], [-3.926, -1.356, 17.743], [-0.776, 1.376, 20.109], [-3.137, 2.729, 20.11], [-3.139, 0.012, 20.106], [-0.786, 4.099, 20.105]]}}], "notes_on_the_results": {"notes": ["the search could add or remove atoms at the chemical potentials given, as if from a reservoir, and the interface energy includes what that gained; had the two crystals been their only source, with pure elements left over or the alloy's proportions shifted, the same cells would give 2.25 J/m², or less if those elements reacted in turn"]}, "run_times": ["structure search with the learned potential PET-MAD, 2 runs (76 to 129 atoms): 456 to 709 s each on 16 vCPUs (AMD EPYC).", "r²SCAN relaxation in our DFT code (76 atoms): 195 s on 16 vCPUs (AMD EPYC).", "r²SCAN single point in our DFT code (76 atoms): 175 s on 16 vCPUs (AMD EPYC)."]}